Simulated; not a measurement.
{"formula": "Th2TaVN6", "space_group": "P2_1/c", "property": "electric field gradients and quadrupole couplings", "method": {"name": "r²SCAN", "program": "dft", "known_error": "In our tests on 74 crystals, 83 quadrupole couplings of various elements lay typically 10% from the measured ones, and within 25% four times in five, though small ones can be far off."}, "notes": ["The gradients are for atoms at rest. Vzz is the tensor's principal value of largest size. A coupling is the size of eQVzz/h, for the isotope's tabulated quadrupole moment Q (Stone, IAEA, INDC(NDS)-0833, 2021). A site's number counts its element's sites in the structure's order.", "Spin–orbit coupling is left out, which can move the gradients at and beside Th and Ta. In our tests it moved some heavy elements' by next to nothing, and Bi's in Bi₂Se₃ by over half.", "We haven't compared a gradient at Th with measurement, so the known error doesn't cover it."], "caution": "Some of these results are doubtful; see the notes after them.", "values": {"sites": {"Th": {"Vzz_1e21_V_per_m2": -25.9, "asymmetry": 0.76, "isotope": "229Th", "quadrupole_coupling_size_MHz": 1949, "highest_NQR_line_MHz": 536}, "Ta": {"Vzz_1e21_V_per_m2": 7.33, "asymmetry": 0.71, "isotope": "181Ta", "quadrupole_coupling_size_MHz": 562, "highest_NQR_line_MHz": 114}, "V": {"Vzz_1e21_V_per_m2": 1.6, "asymmetry": 0.88, "Vzz_axis": "towards a neighbouring N", "isotope": "51V", "quadrupole_coupling_size_MHz": 2.01, "highest_NQR_line_MHz": 0.394}, "N1": {"Vzz_1e21_V_per_m2": 1.27, "asymmetry": 0.68, "isotope": "14N", "quadrupole_coupling_size_MHz": 0.627, "highest_NQR_line_MHz": 0.577}, "N2": {"Vzz_1e21_V_per_m2": 1.59, "asymmetry": 0.28, "isotope": "14N", "quadrupole_coupling_size_MHz": 0.784, "highest_NQR_line_MHz": 0.643}, "N3": {"Vzz_1e21_V_per_m2": 1.65, "asymmetry": 0.78, "isotope": "14N", "quadrupole_coupling_size_MHz": 0.815, "highest_NQR_line_MHz": 0.771}}}, "structure": {"cell": {"a": 5.582, "b": 5.613, "c": 9.649, "beta": 125.24}, "sites": [["Th", "4e", 0.2544, 0.038, 0.7505], ["Ta", "2a", 0, 0, 0], ["V", "2d", 0.5, 0, 0.5], ["N", "4e", 0.1787, 0.0167, 0.256], ["N", "4e", 0.2551, 0.7011, 0.0405], ["N", "4e", 0.3375, 0.2104, 0.0405]], "relaxed_in": "r²SCAN", "starting_structure": "a calculated one from the Alexandria database"}, "ground_state": {"method": "r²SCAN", "program": "dft", "energy_above_hull_meV_per_atom": 47, "magnetic_order": "none"}, "notes_on_the_results": {"notes": ["By Löwdin's projections, V's d orbitals hold 3.33 electrons, and dxy + dx²−y² − (dxz + dyz)/2 − dz² is +0.02, with z along the axis of Vzz. These counts move charge from anions to cations, so they compare only between sites with like neighbours, and to about 0.03 electron. A positive imbalance makes Vzz more positive, but uneven p orbitals, which aren't counted, often outweigh it.", "Where the asymmetry is near 1, Vzz's sign and axis say little.", "The remaining notes are on the crystal's structure and ground state.", "In r²SCAN, a gap as narrow as this crystal's is often half the real one, or less."]}, "run_times": {"this_property": ["r²SCAN single point with electric field gradients, 2 runs (20 atoms): 21 s (350 k-points) and 45 s (768 k-points) on 16 vCPUs (Intel Xeon).", "r²SCAN single point (20 atoms, 350 k-points): 29 s on 16 vCPUs (Intel Xeon).", "Together these used 25 vCPU-minutes."]}}